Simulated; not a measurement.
{"formula": "CeNiGa6", "space_group": "P4/mmm", "property": "magnetic moments under pressure", "method": {"name": "r²SCAN, from cells of slightly less and more volume with the shape and atoms relaxed, at 0 K", "program": "dft", "known_error": "In our tests of r²SCAN on three strongly magnetic metals, the net moment's fall with pressure was within 12% of the measured one in two of them, but three times too small in YFe₂, and in 29 crystals whose d ln m/d ln V was 1 or more, another meta-GGA found no magnetic order in half, and typically differed by a factor of two in the rest."}, "notes": ["The remaining notes are on the crystal's structure and ground state.", "r²SCAN leaves the 4f electron of trivalent Ce at the Fermi level, which can make an insulator a metal. A partly filled 4f shell has several states in r²SCAN, and a calculation can end in one that is up to 0.1 eV per atom above the lowest.", "r²SCAN can give a metal moments that are too large, or that the real one lacks, and can choose the wrong order."], "caution": "Some of these results are doubtful; see the notes after them.", "values": {"log_moment_slope_with_log_volume": null, "hydrostatic_bulk_modulus_GPa": null}, "structure": {"cell": {"a": 4.253, "c": 7.821}, "sites": [["Ce", "1a", 0, 0, 0], ["Ni", "1b", 0, 0, 0.5], ["Ga", "2h", 0.5, 0.5, 0.1527], ["Ga", "4i", 0, 0.5, 0.3362]], "relaxed_in": "r²SCAN", "starting_structure": "a calculated one from the Materials Project"}, "ground_state": {"method": "r²SCAN", "program": "dft", "energy_above_hull_meV_per_atom": 0, "magnetic_order": "antiferromagnetic", "kind_of_order_is_decided_in_this_method": false}, "notes_on_the_results": {"notes": ["Under pressure the cell's shape doesn't follow smoothly, so the numbers that follow may be far off, and don't count as results. With 2% less and more volume (steps of 0.02 in ln V), and the shape and atoms relaxed, in the same magnetic order, the pressure changes by +1.68 and −1.84 GPa, which is a bulk modulus of 88.0 GPa. Each 1% of volume changes a by 0.39% and c by 0.22%. The integral of the spin density's size, which is 0.14 μB per atom, changes by +0.10% when squeezed and by +4.68% when stretched. Those make no single slope, as where the spin state changes. The squeezed side alone gives a d ln m/d ln V of −0.05 and the stretched side 2.34, and neither counts as a result.", "Its elastic constants didn't settle whether the structure is mechanically stable, and these results are for it with its symmetry kept.", "The remaining notes are on the crystal's structure and ground state.", "The magnetic order is undecided, since the states that were compared may fill their orbitals differently."]}, "run_times": {"this_property": ["r²SCAN relaxation in a fixed cell, 8 runs (16 atoms, 320 k-points, spin-polarised): from 87 s (1 step) to 12 min (4 steps) on 16 vCPUs (AMD EPYC), summing to 30 min."]}}